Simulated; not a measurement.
{"formula": "Ti3Ru4Al", "space_group": "R-3m", "property": "electric field gradients and quadrupole couplings", "method": {"name": "r²SCAN", "program": "dft", "known_error": "In our tests on 74 crystals, 83 quadrupole couplings of various elements lay typically 10% from the measured ones, and within 25% four times in five, though small ones can be far off."}, "notes": ["The gradients are for atoms at rest. Vzz is the tensor's principal value of largest size. A coupling is the size of eQVzz/h, for the isotope's tabulated quadrupole moment Q (Stone, IAEA, INDC(NDS)-0833, 2021). A site's number counts its element's sites in the structure's order."], "structure": {"cell": {"a": 4.312, "c": 21.036}, "sites": [["Ti", "3a", 0, 0, 0], ["Ti", "6c", 0, 0, 0.2465], ["Ru", "6c", 0, 0, 0.1234], ["Ru", "6c", 0, 0, 0.3745], ["Al", "3b", 0, 0, 0.5]], "relaxed_in": "r²SCAN", "starting_structure": "a guess, made by putting other elements into a known structure and scaling its cell"}, "values": {"sites": {"Ti1": {"Vzz_1e21_V_per_m2": 0.56, "asymmetry": 0.0, "isotope": "49Ti", "quadrupole_coupling_size_MHz": 3.37, "highest_NQR_line_MHz": 0.723}, "Ti2": {"Vzz_1e21_V_per_m2": 0.22, "asymmetry": 0.0, "isotope": "49Ti", "quadrupole_coupling_size_MHz": 1.32, "highest_NQR_line_MHz": 0.283}, "Ru1": {"Vzz_1e21_V_per_m2": 4.24, "asymmetry": 0.0, "isotope": "101Ru", "quadrupole_coupling_size_MHz": 47.2, "highest_NQR_line_MHz": 14.1}, "Ru2": {"Vzz_1e21_V_per_m2": -1.5, "asymmetry": 0.0, "isotope": "101Ru", "quadrupole_coupling_size_MHz": 16.7, "highest_NQR_line_MHz": 5.02}, "Al": {"Vzz_1e21_V_per_m2": -0.05, "asymmetry": 0.0, "Vzz_axis": "along c (towards a neighbouring Ru)", "isotope": "27Al", "quadrupole_coupling_size_MHz": 0.172, "highest_NQR_line_MHz": 0.052}}}, "ground_state": {"method": "r²SCAN", "program": "dft", "energy_above_hull_meV_per_atom": 7, "magnetic_order": "none"}, "notes_on_the_results": {"notes": ["By Löwdin's projections, Al's p orbital along the axis of Vzz holds 0.80 electrons, and the two across it 0.81 each on average. These counts move charge from anions to cations, so they compare only between sites with like neighbours, and to about 0.03 electron. In our tests an imbalance of under 0.2 electron followed the gradient poorly.", "At Ti1, Ti2, Ru1 and Ru2, a coarser mesh of k-points may change the gradient by up to a quarter, or by 0.04 × 10²¹ V/m² where it is small.", "The remaining notes are on the crystal's structure and ground state.", "The crystal lies 7 meV per atom above another structure of this formula, one built by analogy with a form of Ru₄AlSi₃, in space group I4/mmm."]}, "run_times": {"this_property": ["r²SCAN single point with electric field gradients (8 atoms, 4,000 k-points): 30 s on 16 vCPUs (Intel Xeon).", "r²SCAN single point with electric field gradients (8 atoms, 1,728 k-points): 38 s on 4 vCPUs (Intel Xeon).", "r²SCAN single point (8 atoms, 864 k-points): 34 s on 4 vCPUs (Intel Xeon).", "Together these used 13 vCPU-minutes."]}}